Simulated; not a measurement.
{"formula": "Ti4GaGe7", "space_group": "I-4m2", "property": "plasma frequency and Fermi velocity", "method": {"name": "r²SCAN", "program": "The DFT code and BoltzTraP2 26.3.1", "known_error": "In our tests on 28 metals, its plasma frequencies missed the measured ones by 13% in the median and were mostly too high, most of all in the magnets Fe and FeSn, at 1.7 and 2.6 times the measured."}, "notes": ["BoltzTraP2 interpolated the bands from 684 irreducible k-points. The sums over the Fermi surface are at 300 K, without spin–orbit coupling. The plasma frequency is Drude's, unscreened. All electrons are taken to have one mean free path λ, which isn't calculated. Correlations that make electrons heavier are left out."], "values": {"plasma_frequency_eV": 2.41, "rms_fermi_velocity_1e5_m_per_s": 4.13, "resistivity_times_mean_free_path_1e-16_ohm_m2": 36.2, "lowest_plasma_frequency_eV": 1.53, "highest_plasma_frequency_eV": 2.74, "resistivity_times_mean_free_path_along_best_axis_1e-16_ohm_m2": 28.0, "resistivity_times_mean_free_path_along_worst_axis_1e-16_ohm_m2": 87.0}, "structure": {"cell": {"a": 3.663, "c": 28.518}, "sites": [["Ti", "4e", 0, 0, 0.1777], ["Ti", "4f", 0, 0.5, 0.0741], ["Ga", "2a", 0, 0, 0], ["Ge", "2b", 0, 0, 0.5], ["Ge", "2c", 0, 0.5, 0.25], ["Ge", "2d", 0, 0.5, 0.75], ["Ge", "4e", 0, 0, 0.3455], ["Ge", "4f", 0, 0.5, 0.5915]], "relaxed_in": "r²SCAN", "starting_structure": "a calculated one, made by putting other elements into a structure from the Materials Project or the Crystallography Open Database and relaxing it with the learned potential PET-OMat"}, "ground_state": {"method": "r²SCAN", "program": "dft", "energy_above_hull_meV_per_atom": 13, "magnetic_order": "none"}, "notes_on_the_results": {"notes": ["The plasma frequency is 2.74 eV in the ab plane and 1.53 along c, with a root mean square of 2.41. On their own k-mesh, these sums have 0.21 states per eV and atom at the Fermi level.", "The resistivity times λ is 28.0 × 10⁻¹⁶ Ω m² in the ab plane and 87.0 along c, with a harmonic mean of 36.2."]}, "run_times": {"this_property": ["r²SCAN single point with band energies (12 atoms, 256 k-points, bands at 51 k-points): 33 s on 4 vCPUs (AMD EPYC).", "r²SCAN single point with band energies, 6 runs (12 atoms, 256 k-points): from 16 s (bands at 132 k-points) to 48 s (bands at 684 k-points) on 16 vCPUs (AMD EPYC), summing to 3.0 min.", "BoltzTraP2, band interpolation and Boltzmann transport, 4 runs (12 atoms): from 2 s (5 bands, 51 irreducible k-points) to 4 s (6 bands, 684 irreducible k-points) on 4 vCPUs (Intel Xeon), summing to 11 s.", "Together these used 52 vCPU-minutes."]}}